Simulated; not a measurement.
{"formula": "Mg14AlSn", "space_group": "Amm2", "property": "plasma frequency and Fermi velocity", "method": {"name": "r²SCAN", "program": "The DFT code and BoltzTraP2 26.3.1", "known_error": "In our tests on 28 metals, its plasma frequencies missed the measured ones by 13% in the median and were mostly too high, most of all in the magnets Fe and FeSn, at 1.7 and 2.6 times the measured."}, "notes": ["BoltzTraP2 interpolated the bands from 5211 irreducible k-points. The sums over the Fermi surface are at 300 K, without spin–orbit coupling. The plasma frequency is Drude's, unscreened. All electrons are taken to have one mean free path λ, which isn't calculated. Correlations that make electrons heavier are left out."], "caution": "The crystal's structure or ground state is in some doubt; see the notes after the results.", "values": {"plasma_frequency_eV": 5.64, "rms_fermi_velocity_1e5_m_per_s": 8.32, "resistivity_times_mean_free_path_1e-16_ohm_m2": 13.6, "lowest_plasma_frequency_eV": 5.6, "highest_plasma_frequency_eV": 5.66, "resistivity_times_mean_free_path_along_best_axis_1e-16_ohm_m2": 13.3, "resistivity_times_mean_free_path_along_worst_axis_1e-16_ohm_m2": 13.7}, "structure": {"cell": {"a": 10.233, "b": 6.362, "c": 10.89}, "sites": [["Mg", "2a", 0, 0, 0], ["Mg", "2a", 0, 0, 0.4995], ["Mg", "4c", 0.249, 0, 0.6692], ["Mg", "4c", 0.2531, 0, 0.1675], ["Mg", "4d", 0, 0.2492, 0.2513], ["Mg", "4e", 0.5, 0.2497, 0.7501], ["Mg", "8f", 0.2558, 0.2462, 0.919], ["Al", "2b", 0.5, 0, 0.0038], ["Sn", "2b", 0.5, 0, 0.5024]], "relaxed_in": "r²SCAN", "starting_structure": "a calculated one from the Alexandria database"}, "ground_state": {"method": "r²SCAN", "program": "dft", "energy_above_hull_meV_per_atom": 49, "magnetic_order": "none"}, "notes_on_the_results": {"notes": ["The plasma frequency is 5.66 eV along b, 5.64 along a and 5.60 along c, with a root mean square of 5.64. On their own k-mesh, these sums have 0.39 states per eV and atom at the Fermi level.", "The resistivity times λ is 13.3 × 10⁻¹⁶ Ω m² along b, 13.7 along a and 13.7 along c, with a harmonic mean of 13.6.", "The remaining notes are on the crystal's structure and ground state.", "Another structure of this formula, one from the Materials Project in space group P-6m2, lies 11 meV per atom below the crystal."]}, "run_times": {"this_property": ["r²SCAN single point with band energies, 13 runs (16 atoms, 144 k-points): from 14 s (bands at 52 k-points) to 2.4 min (bands at 1,737 k-points) on 16 vCPUs (AMD EPYC), summing to 15 min.", "BoltzTraP2, band interpolation and Boltzmann transport, 5 runs (16 atoms, 9 bands): from 5 s (52 irreducible k-points) to 24 s (1,799 irreducible k-points) on 4 vCPUs (AMD EPYC), summing to 52 s.", "BoltzTraP2, band interpolation and Boltzmann transport (16 atoms, 9 bands, 5,211 irreducible k-points): 2.5 min on 32 vCPUs (AMD EPYC).", "Together these used 5.3 vCPU-hours."]}}